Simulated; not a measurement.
{"formula": "C15H10ClNO2", "space_group": "P-1", "property": "effective masses", "method": {"name": "r²SCAN+rVV10 without spin–orbit coupling or phonons, as the bare bands' conductivity masses, averaged over each edge's carriers at 300 K", "program": "The DFT code and BoltzTraP2 26.3.1"}, "notes": ["A carrier's mass is the harmonic mean over directions.", "The distance to the next band is the least at one k-point, among the states within 0.1 eV of the edge.", "A density-of-states mass gives the effective density of states at 300 K, and can lie under the conductivity mass where a band isn't parabolic.", "Values are capped at 50 mₑ. A heavier mass is only rough, and the interpolation's noise can make it far too light.", "Coordinates of k are in the reciprocal axes of the conventional cell."], "caution": "The crystal's structure or ground state is in some doubt; see the notes after the results.", "structure": {"cell": {"a": 7.033, "b": 7.362, "c": 11.754, "alpha": 80.87, "beta": 85.05, "gamma": 80.78}, "sites": [["C", "2i", 0.0191, 0.1396, 0.112], ["C", "2i", 0.0559, 0.4361, 0.1618], ["C", "2i", 0.1336, 0.2531, 0.1503], ["C", "2i", 0.1332, 0.4948, 0.8654], ["C", "2i", 0.1699, 0.7916, 0.915], ["C", "2i", 0.2197, 0.0671, 0.5541], ["C", "2i", 0.227, 0.8814, 0.604], ["C", "2i", 0.2463, 0.6083, 0.9039], ["C", "2i", 0.2608, 0.1254, 0.4368], ["C", "2i", 0.2799, 0.7442, 0.534], ["C", "2i", 0.3136, 0.9856, 0.3696], ["C", "2i", 0.3243, 0.7968, 0.4173], ["C", "2i", 0.342, 0.1811, 0.1732], ["C", "2i", 0.384, 0.6885, 0.3244], ["C", "2i", 0.4095, 0.8345, 0.2147], ["H", "2i", 0.0779, -0.0033, 0.1029], ["H", "2i", 0.1462, 0.5251, 0.1896], ["H", "2i", 0.1925, 0.3513, 0.8592], ["H", "2i", 0.1923, 0.8462, 0.6954], ["H", "2i", 0.2572, 0.8805, 0.9455], ["H", "2i", 0.2548, 0.2715, 0.4026], ["H", "2i", 0.2873, 0.5987, 0.5699], ["H", "2i", 0.3928, 0.5521, 0.9255], ["H", "2i", 0.4068, 0.2821, 0.2098], ["H", "2i", 0.4236, 0.1542, 0.0927], ["O", "2i", 0.4076, 0.5219, 0.3231], ["O", "2i", 0.4556, 0.8025, 0.1172], ["N", "2i", 0.3645, 0.0051, 0.2508], ["Cl", "2i", 0.1572, 0.237, 0.6432]], "relaxed_in": "r²SCAN+rVV10", "starting_structure": "a measured one from the Crystallography Open Database"}, "values": {"electron_mass_mₑ": 6.6, "electron_masses_by_direction_mₑ": {"at 13° from [1−10]": 3.1, "at 15° from [110]": 7.8, "normal to the ab plane": "over 50"}, "electron_density_of_states_mass_mₑ": 6.8, "effective_density_of_conduction_states_at_300_K_per_cm3": 4.5e+20, "conduction_bottom_at": "zone-boundary point k = (0, 0.5, 0)", "distance_to_the_next_conduction_band_eV": 0.22, "hole_mass_mₑ": 6.8, "hole_masses_by_direction_mₑ": {"at 6° from the normal to the bc plane": 4.5, "at 19° from [01−1]": 6.6, "at 9° from [011]": 16}, "hole_density_of_states_mass_mₑ": 5.4, "effective_density_of_valence_states_at_300_K_per_cm3": 3.1e+20, "valence_top_at": "zone-boundary point k = (0, 0.5, 0.5)", "distance_to_the_next_valence_band_eV": 0.09}, "ground_state": {"method": "r²SCAN+rVV10", "program": "dft", "energy_above_hull_meV_per_atom": 270, "magnetic_order": "none"}, "notes_on_the_results": {"notes": ["The conduction band comes within 0.02 eV of its bottom at the zone-boundary point k = (0, 0.5, 0.5) too.", "Electrons, whose edge lies at the zone-boundary point k = (0, 0.5, 0): 3.07 mₑ at 13° from [1−10], 7.84 at 15° from [110] and 620 normal to the ab plane, with a harmonic mean of 6.59. Their band comes within 0.02 eV of that edge at the zone-boundary point k = (0, 0.5, 0.5), where the gap counts as direct. Their density-of-states mass, with all bands and valleys, is 6.83 mₑ. At the edge's own wavevector, the next band lies 0.51 eV higher. Among the states within 0.1 eV of the edge, that vertical distance falls to about 0.22 eV.", "The remaining notes are on the crystal's structure and ground state.", "Its volume ends 7% smaller than in the measured structure from which it began. The calculation leaves out thermal and zero-point expansion.", "In our tests on crystals of molecules, so narrow a gap in r²SCAN+rVV10 was typically 25 to 40% narrower than HSE06's, which may itself be too narrow."], "on_the_method": {"known_error": "We have no test on crystals of molecules or on bands as narrow as its electrons' and holes', whose masses depend strongly on the functional, and whose real carriers often hop as small polarons."}}, "run_times": {"this_property": ["r²SCAN+rVV10 single point with band energies, 5 runs (58 atoms, 18 k-points): from 10 s (bands at 1 k-point) to 53 s (bands at 320 k-points) on 16 vCPUs, summing to 2.7 min.", "BoltzTraP2, band interpolation and Boltzmann transport (58 atoms, 6 bands, 300 irreducible k-points): 2 s on 4 vCPUs (AMD EPYC).", "Together these used 43 vCPU-minutes."]}}